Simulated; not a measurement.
{"formula": "Ba2PuNbO6", "space_group": "C2/m", "property": "magnetic ground state among collinear orders", "method": {"name": "r²SCAN+U (U = 1 eV on Pu)", "program": "dft", "known_error": "Our tests don't give its error for the magnetic order of a compound of Np or Pu, and it can choose the wrong order, or give one to a crystal that really has none."}, "notes": ["The moments are spins alone, and a site's is that within a sphere whose radius is about 0.4 of its atom's shortest bond.", "The values with spin–orbit coupling rest on a further run, with no atom moved and the spins started along c. All the others leave it out. A small change in an actinide's spin doesn't show that the coupling matters little.", "The moments on plutonium are the spins alone, without the orbital moment, which opposes the spin and is usually as large or larger. The real moments on plutonium, and their order, may be quite different, or they may vanish. With five 5f electrons plutonium's real moment is about 1 μB at most, and with six it is zero, so a larger spin here doesn't mean a larger real moment.", "With spin–orbit coupling a gap in r²SCAN+U is usually too narrow, so it needn't be nearer the real one than the gap without."], "caution": "Some of these results are doubtful; see the notes after them.", "values": {"magnetic_order": "antiferromagnetic", "kind_of_order_is_decided_in_this_method": true, "net_moment_μB_per_formula_unit": 0.0, "site_moments_μB": {"Pu": [4.31, -4.31]}, "with_spin_orbit": {"sizes_of_spin_moments_μB": {"Pu": 4.15}}, "without_it_on_the_same_k_points": {"sizes_of_spin_moments_μB": {"Pu": 4.31}}, "list_of_orders": [{"order": "the ground state's order (spins opposed in 2/3 of the Pu–Pu pairs at 6.04 Å, none at 6.06 Å, none at 6.08 Å and all at 6.12 Å)", "energy_meV_per_magnetic_atom": -1.6}, {"order": "spins opposed in 2/3 of the Pu–Pu pairs at 6.04 Å, all at 6.06 Å, none at 6.08 Å and none at 6.12 Å", "energy_meV_per_magnetic_atom": -1.4}, {"order": "spins opposed in 2/3 of the Pu–Pu pairs at 6.04 Å, none at 6.06 Å, all at 6.08 Å and none at 6.12 Å", "energy_meV_per_magnetic_atom": -1.0}, {"order": "spins opposed in 2/3 of the Pu–Pu pairs at 6.04 Å, all at 6.06 Å, all at 6.08 Å and none at 6.12 Å", "energy_meV_per_magnetic_atom": -0.8}, {"order": "parallel spins", "energy_meV_per_magnetic_atom": 0}]}, "structure": {"cell": {"a": 10.442, "b": 6.042, "c": 6.119, "beta": 125.34}, "sites": [["Ba", "4i", 0.2479, 0, 0.7441], ["Pu", "2a", 0, 0, 0], ["Nb", "2d", 0, 0.5, 0.5], ["O", "4i", 0.2691, 0, 0.2094], ["O", "8j", 0.0327, 0.2663, 0.3044]], "relaxed_in": "r²SCAN+U (U = 1 eV on Pu)", "starting_structure": "a calculated one, made by putting other elements into a structure from the Materials Project or the Crystallography Open Database and relaxing it with the learned potential PET-OMat"}, "ground_state": {"method": "r²SCAN+U", "program": "dft", "energy_above_hull_meV_per_atom": 0}, "notes_on_the_results": {"notes": ["By their coarse meshes of k-points, the list's energies can be several meV off.", "Spins are opposed in 2/3 of the Pu–Pu pairs at 6.04 Å and in none at 6.07 Å. With its spins parallel, the net moment is 5.00 μB per formula unit, which counts the spin outside the spheres too.", "This is the lowest state found from eight collinear starts. The list's distances and energies, per Pu, are from rougher runs with fewer k-points, on the structure relaxed from parallel spins. With the full k-points, and relaxed only where that promised a gain, this state lies 0.9 meV per Pu below parallel spins. Relaxing this order promised next to no gain, so its structure is the one to which the parallel start relaxed. The list leaves out further states, from −0.8 up.", "An order of the f orbitals shifts atoms by up to 0.06 Å, which is averaged out in the structure that is given. Before that averaging, Pu has 6 O (4 at 2.32 and 2 at 2.35 Å).", "The electrons with a U may settle in several states, and this is the lowest that a search found in this cell. The orbitals with a U have less symmetry than the starting structure, and the atoms were free to follow."]}}